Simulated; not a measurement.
{"formula": "Ag4CoF7", "space_group": "P-1", "property": "altermagnetism and spin splitting", "method": {"name": "r²SCAN+U (U = 2.3 eV on Co)", "program": "dft", "known_error": "Its classing of a given order agreed with a second analysis for all 137 antiferromagnets in our tests, so it is as sure as the calculated order and structure."}, "notes": ["In the calculated order, spins are opposed in all of the Co–Co pairs at 3.98 Å and in none at 5.31 Å. The real crystal's pattern can be another.", "The remaining notes are on the crystal's structure and ground state.", "In our tests on five chlorides and bromides, the gap in r²SCAN with a U was up to 1.5 eV too narrow. We have tested no fluoride, whose gap may be several eV too narrow.", "r²SCAN+U can choose the wrong magnetic order, or give one to a crystal that really has none."], "structure": {"cell": {"a": 3.981, "b": 5.311, "c": 8.082, "alpha": 79.2, "beta": 81.53, "gamma": 89.22}, "sites": [["Ag", "2i", 0.2518, 0.811, 0.3981], ["Ag", "2i", 0.4609, 0.4211, 0.184], ["Co", "1a", 0, 0, 0], ["F", "1d", 0.5, 0, 0], ["F", "2i", 0.0294, 0.3376, 0.8629], ["F", "2i", 0.06, 0.8749, 0.7966], ["F", "2i", 0.2948, 0.2732, 0.4725]], "relaxed_in": "r²SCAN+U (U = 2.3 eV on Co)", "starting_structure": "a calculated one from the Alexandria database"}, "values": {"is_altermagnet": false, "largest_spin_moment_within_a_sphere_μB": 3.05}, "ground_state": {"method": "r²SCAN+U", "program": "dft", "energy_above_hull_meV_per_atom": 35, "magnetic_order": "antiferromagnetic"}, "notes_on_the_results": {"notes": ["It isn't an altermagnet, since a translation takes one spin's atoms to the other's, which makes the two spins' bands the same at every k-point. None of the orders that were searched is one.", "The remaining notes are on the crystal's structure and ground state.", "The crystal's relaxation began in space group C2/m with 12 atoms in the primitive cell, and didn't keep that symmetry."]}}